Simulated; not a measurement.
{"formula": "Cs2ZnOs(CN)6", "space_group": "Fm-3m", "property": "band gap", "method": {"name": "HSE06, without phonons or spin–orbit coupling, but for the values that name the coupling", "program": "dft"}, "notes": ["If this gap lies between the filled and the empty d levels of Os, excitations within that shell can absorb light far below it.", "The change that spin–orbit coupling makes to the gap is from HSE06 made self-consistent with it."], "structure": {"cell": {"a": 10.614}, "sites": [["Cs", "8c", 0.25, 0.25, 0.25], ["Zn", "4a", 0, 0, 0], ["Os", "4b", 0.5, 0.5, 0.5], ["C", "24e", 0.31, 0, 0], ["N", "24e", 0.2, 0, 0]], "relaxed_in": "r²SCAN", "starting_structure": "a calculated one from the Materials Cloud three-dimensional crystals database, as copied in the data set Massive Atomic Diversity"}, "values": {"band_gap_eV": 5.44, "gap_type": "indirect", "valence_top_at": "X", "conduction_bottom_at": "Γ", "least_direct_gap_eV": 5.73, "least_direct_gap_at": "X", "band_gap_with_spin_orbit_eV": 5.23, "least_direct_gap_with_spin_orbit_eV": 5.51}, "ground_state": {"method": "r²SCAN", "program": "dft", "energy_above_hull_meV_per_atom": 0, "band_gap_eV": 4.68, "band_gap_with_spin_orbit_eV": 4.49, "magnetic_order": "none"}, "notes_on_the_results": {"on_the_method": {"known_error": "In our tests on 13 compounds of Ru, Rh or Os without moments, to which it gave under 2.3 eV, HSE06's gap was always wider than the measured one, by 0.35 eV on average."}}, "run_times": {"this_property": ["HSE06 single point with band energies, 2 runs (16 atoms, 16 k-points): 12 s (bands at 2 k-points) and 12 s (bands at 1 k-point) on 16 vCPUs (AMD EPYC).", "HSE06+SOC single point with band energies (16 atoms, 16 k-points, bands at 1 k-point): 66 s on 16 vCPUs (AMD EPYC).", "Together these used 24 vCPU-minutes."]}}